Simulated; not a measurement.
{"formula": "Hg2ZnTe3", "space_group": "Cc", "property": "point defect", "of": {"defect": "Te on Hg's site", "site": ["Hg", "4a", 0, 0.0847, 0]}, "method": {"name": "r²SCAN+rVV10 supercell at one k-point, searched from several starting structures in PBEsol, corrected for its size, and set against HSE06's band edges", "program": "VASP 6.6.1, with our DFT code for the band edges and the permittivity, and pydefect 0.10.1 for the correction", "known_error": "This sort of defect wasn't checked systematically, but donors' levels deeper than 0.1 eV were 0.4 eV from measured ones on average, and anion vacancies' 0.6 eV; formation energies were 0.5 eV off for Schottky and Frenkel pairs, nearly all in halides, and a like calculation of neutral oxygen vacancies was 0.8 eV off."}, "notes": ["Charges from +4 to −2 were calculated, in a supercell of 48 atoms whose images lie 11.9 Å apart. There, at one mean-value k-point, away from Γ, VASP relaxed 30 defect structures with PBEsol, and then, with r²SCAN+rVV10, the best at each charge that the defect held. A relaxation stops, often at its first step in the second functional, once it is predicted to gain under 4 meV more in the first or 8 meV in the second, and that gain is counted. One that runs out of steps may have up to 50 meV left. The size correction (after Kumagai and Oba) uses a static permittivity of 16.3 to 16.6 by axis, from our DFT code's perturbation theory with r²SCAN. That functional gives this crystal a direct gap of only 0.23 eV, so the permittivity is a rough one, from a coarse k-mesh that avoids the points of high symmetry. Of two sites it is on the one that is lowest at a charge of +4, by 0.01 eV in PBEsol. Its other charges were started only there, and on another site its levels may differ.", "The remaining notes are on the crystal's structure and ground state.", "With spin–orbit coupling a gap in r²SCAN+rVV10 is usually too narrow, so it needn't be nearer the real one than the gap without."], "caution": "Some of these results are doubtful; see the notes after them.", "values": {"host_band_gap_eV": 0.66, "stable_charges": [2, 1, 0], "transition_levels": [{"charges": "+2/+1", "above_valence_band_eV": 0.04, "below_conduction_band_eV": 0.62}, {"charges": "+1/0", "above_valence_band_eV": 0.27, "below_conduction_band_eV": 0.39}], "formation_energy_with_fermi_level_at_valence_band_top_eV": {"+2": 1.29, "+1": 1.33, "0": 1.6, "-1": 2.49, "-2": 3.3}, "formation_energy_with_fermi_level_in_mid_gap_eV": 1.6, "growth_for_these_energies": {"favours_the_defect": "most", "chemical_potentials_from_elements_at_0_K_eV": {"Te": 0.0, "Hg": -0.32}, "in_equilibrium_with": ["elemental Te", "solid HgTe from the Materials Project"]}, "opposite_growth": {"chemical_potentials_from_elements_at_0_K_eV": {"Te": -0.32, "Hg": 0.0}, "in_equilibrium_with": ["elemental Hg", "solid HgTe from the Materials Project"], "adds_to_formation_energy_eV": 0.65}, "unpaired_electrons": {"+2": 0, "+1": 1, "0": 0}, "capture_of_a_carrier": {"charge_before": 1, "captures": "electron", "zero_phonon_line_eV": 0.39, "relaxation_energy_eV": 0.36, "mean_phonon_energy_meV": 12, "huang_rhys_factor": null, "classical_barrier_to_nonradiative_capture_eV": 0.0, "emission_peak_if_radiative_eV": null, "emission_width_at_300_K_eV": null}}, "structure": {"cell": {"a": 7.79, "b": 13.539, "c": 7.785, "beta": 109.25}, "sites": [["Hg", "4a", 0, 0.0847, 0], ["Hg", "4a", 0.0037, 0.2551, 0.4996], ["Zn", "4a", 0.0009, 0.42, 0.9984], ["Te", "4a", 0.1163, 0.4261, 0.3588], ["Te", "4a", 0.1212, 0.2603, 0.8824], ["Te", "4a", 0.1428, 0.0846, 0.3833]], "relaxed_in": "r²SCAN+rVV10", "starting_structure": "a calculated one from the Alexandria database"}, "ground_state": {"method": "r²SCAN+rVV10", "program": "our DFT code", "energy_above_hull_meV_per_atom": 5, "magnetic_order": "none"}, "notes_on_the_results": {"notes": ["Aligned by the mean electrostatic potential, HSE06's valence-band top lies 0.21 eV below r²SCAN+rVV10's, and its conduction-band bottom 0.24 eV above r²SCAN+rVV10's, whose gap is 0.20 eV with the supercell's settings. Spin–orbit coupling is left out, and may narrow that gap by up to a few tenths of an eV. Unless it is said below, a deep level stays put while those edges move, so its depth changes by that edge's shift.", "No negative state was found to be stable in the gap (though the crossing (0/−1) lies only 0.23 eV inside the conduction band).", "At a charge of +2, it has 4 Te at 2.91 to 3.09 Å, where Hg had 4 Te at 2.82 Å. At a charge of +1, with one unpaired electron and 78% of the atoms' spin on two Te, it has 4 Te at 2.86 to 3.37 Å, where Hg had 4 Te at 2.82 Å, and lies 0.7 Å off the site. At a charge of 0, it has 3 Te at 2.93 to 2.96 Å, where Hg had 4 Te at 2.82 Å (of which 1 Te is now 3.69 Å away), and lies 0.9 Å off the site.", "At a charge of −2 it or the atoms near it can rearrange, but the best such structure that was found misses being stable by 0.39 eV where it comes nearest: it has 1 Zn at 2.78 Å, 2 Te at 2.81 to 3.29 Å and 1 Hg at 2.92 Å, where Hg had 4 Te at 2.82 Å (of which 2 Te are now 3.73 Å away), and lies 1.9 Å off the site, and one Te atom has moved 1.4 Å away from the defect's site.", "These energies put the crystal 5 meV per atom above its competing phases of other formulas, which is within the functional's error, so it is taken as level with them, which narrows the chemical potentials' range or fixes them.", "At a charge of +1 the defect can capture an electron from the conduction-band bottom, which frees 0.39 eV. The atoms then move, by 18.9 amu^½ Å in mass-weighted distance, and give 0.36 eV to phonons, so the emission peaks at 0.03 eV. Of that relaxation, 0.06 eV is the correction for the cell's size, mostly for the ions' polarisation beyond it. The motion and its forces are only those within the cell. By the forces that set off that motion, the phonons' mean energy is 12 meV, and so the Huang–Rhys factor is 29. That makes the band 0.16 eV wide at half its height in the cold, and 0.33 eV at 300 K. The two states' parabolas cross 0.00 eV up, which is the classical barrier to capture without light. Any error in HSE06's gap passes into these energies. Stiff modes rule the phonons' mean energy, and far softer ones the atoms' motion, so that Huang–Rhys factor can't be trusted. By these energies so much of what the capture frees goes to phonons that it would hardly give light, so its peak and width are only for information. In our tests in GaN, this method's emission peaks were 0.15 to 0.9 eV too low.", "That near the valence-band top, and at so high a charge, (+2/+1) may not lie in the gap at all, given the error of the correction for the cell's size. Not every starting structure settled in the search for a distortion that traps an electron at a charge of +2, so a lower state at a charge of +1 may have been missed.", "These further numbers aren't settled. At a charge of +1 the search for a trapped electron found one that is bound by 0.38 eV, but its level reached the gap's other edge, where this method can't follow it. The distortion that traps the electron costs 0.21 eV, so that its light would peak at 0.07 eV.", "The level (+2/+1) lies inside r²SCAN's own valence band, and would leave the gap if it moved with that edge to HSE06's. The charge +1 is stable by only 0.12 eV, which is within this method's error, so it may not be stable at all. Only the nearest neighbours are listed, so longer bonds may be left out.", "The remaining notes are on the crystal's structure and ground state.", "In r²SCAN+rVV10, a gap as narrow as this crystal's is often half the real one, or less."]}, "run_times": {"this_property": ["Our DFT code, r²SCAN single point, 2 runs (12 atoms): 32 s (3×3×3 k-mesh) and 72 s (108 k-points) on 4 vCPUs (Intel Xeon).", "Our DFT code, r²SCAN single point with band energies, 4 runs (12 atoms): from 21 s (60 k-points, bands at 4 k-points) to 75 s (4×4×4 k-mesh, bands at 94 k-points) on 4 vCPUs, summing to 2.6 min.", "Our DFT code, HSE06 single point (12 atoms, 36 k-points): 1.7 min on 16 vCPUs (AMD EPYC).", "Our DFT code, HSE06 single point with band energies (12 atoms, 36 k-points, bands at 5 k-points): 4.6 min on 16 vCPUs (Intel Xeon).", "Our DFT code, r²SCAN DFPT permittivity and Born charges with their ground state (12 atoms, 3×3×3 k-mesh): 14 min on 4 vCPUs (AMD EPYC 9R45).", "Our DFT code, r²SCAN DFPT Γ-point phonons with their ground state (12 atoms, 3×3×3 k-mesh): 3.7 min on one H100 GPU.", "pydefect, finite-size charge corrections, 37 runs: 2 to 5 s each on 4 vCPUs, summing to 1.8 min.", "Its runs, timed or not, include those on the perfect crystal, and any on an element, but not those behind its hull of competing phases."]}}